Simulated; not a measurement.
{"formula": "SrGeSe2", "space_group": "Pmc2_1", "property": "Seebeck coefficient against doping and temperature", "of": {"carriers": "electrons"}, "method": {"name": "Boltzmann equation at a constant relaxation time, on r²SCAN's bands with spin–orbit coupling and without rVV10", "program": "The DFT code and BoltzTraP2 26.3.1", "known_error": "In our tests on 18 doped crystals with gaps under 1 eV in r²SCAN, it missed 76 measured coefficients by 24 μV/K in the median, and nine in ten by under 100. Our checks add no k-points between the lines that a note describes, so a value can occasionally be off by several times what they show, above all where many bands cross near an edge, as in a supercell."}, "notes": ["Each mass is that of one parabolic band with as many electrons and the same conductivity or Seebeck coefficient. Those are of the electrons alone, and count the undoped crystal's own among them.", "The values without an axis are for grains of all orientations side by side.", "While one sign of carrier conducts, the coefficient depends on how the relaxation time changes with energy, and not on its length. The second set of values has scattering in proportion to the density of states, which in doped crystals missed measurements by more, nearly always falling short, and sometimes had the wrong sign.", "Doping only moves the Fermi level in the static crystal's bands, which is crude at 10²¹ per cm³. Phonon drag and polarons are left out, and whether the crystal can be so doped or so heated isn't calculated."], "caution": "Some of these results are doubtful; see the notes after them.", "structure": {"cell": {"a": 4.204, "b": 4.282, "c": 11.469}, "sites": [["Sr", "2a", 0, 0.2165, 0], ["Ge", "2b", 0.5, 0.3665, 0.2294], ["Se", "2a", 0, 0.2639, 0.718], ["Se", "2b", 0.5, 0.2851, 0.4377]], "relaxed_in": "r²SCAN+rVV10", "starting_structure": "a calculated one from the Open Quantum Materials Database"}, "values": {"net_doping_per_cm3": [1e+18, 1e+19, 1e+20, 1e+21], "seebeck_coefficient_microvolt_per_K": {"300 K": [-379, -190, -56, null], "600 K": [-467, -272, -107, null], "900 K": [-474, -328, -154, null]}, "seebeck_coefficient_with_scattering_by_density_of_states_microvolt_per_K": {"300 K": [-336, -154, -30, null], "600 K": [-419, -226, -62, null], "900 K": [-453, -270, -92, null]}, "seebeck_coefficient_by_axis_microvolt_per_K": {"a": {"300 K": [-399, -210, -67, null], "600 K": [-494, -298, -127, null], "900 K": [-484, -358, -179, null]}, "b": {"300 K": [-370, -180, -48, null], "600 K": [-453, -258, -95, null], "900 K": [-476, -313, -141, null]}, "c": {"300 K": [-370, -180, -45, null], "600 K": [-449, -254, -82, null], "900 K": [-449, -296, -111, null]}}, "conductivity_over_relaxation_time_1e18_per_ohm_m_s": {"300 K": [0.08, 0.8, 7.6, null], "600 K": [0.078, 0.78, 7.4, null], "900 K": [0.084, 0.75, 7.1, null]}, "conductivity_over_relaxation_time_by_axis_1e18_per_ohm_m_s": {"a": {"300 K": [0.072, 0.76, 9.8, null], "600 K": [0.085, 0.87, 10, null], "900 K": [0.1, 0.94, 10, null]}, "b": {"300 K": [0.11, 1.0, 8.3, null], "600 K": [0.096, 0.94, 7.9, null], "900 K": [0.094, 0.85, 7.4, null]}, "c": {"300 K": [0.061, 0.59, 4.6, null], "600 K": [0.054, 0.53, 4.2, null], "900 K": [0.051, 0.45, 3.7, null]}}, "undoped_seebeck_coefficient_microvolt_per_K": {"600 K": -216, "900 K": -195}, "undoped_seebeck_coefficient_with_scattering_by_density_of_states_microvolt_per_K": {"600 K": -637, "900 K": -482}, "undoped_seebeck_coefficient_by_axis_microvolt_per_K": {"a": {"600 K": 4, "900 K": -95}, "b": {"600 K": -468, "900 K": -324}, "c": {"600 K": -274, "900 K": -217}}, "undoped_conductivity_over_relaxation_time_1e18_per_ohm_m_s": {"600 K": 0.00091, "900 K": 0.031}, "undoped_conductivity_over_relaxation_time_by_axis_1e18_per_ohm_m_s": {"a": {"600 K": 0.0012, "900 K": 0.044}, "b": {"600 K": 0.00092, "900 K": 0.032}, "c": {"600 K": 0.00059, "900 K": 0.019}}, "undoped_carriers_of_each_sign_per_cm3": {"600 K": 7500000000000000.0, "900 K": 2.9e+17}, "fermi_level_above_the_conduction_band_bottom_eV": {"300 K": [-0.05, 0.02, 0.19, null], "600 K": [-0.15, -0.02, 0.17, null], "900 K": [-0.27, -0.09, 0.15, null]}, "conductivity_mass_in_electron_masses": {"300 K": [0.35, 0.35, 0.37, null], "600 K": [0.36, 0.36, 0.38, null], "900 K": [0.38, 0.38, 0.4, null]}, "seebeck_mass_in_electron_masses": {"300 K": [0.41, 0.41, 0.41, null], "600 K": [0.41, 0.41, 0.42, null], "900 K": [0.43, 0.43, 0.46, null]}, "highest_power_factor_over_relaxation_time_1e10_W_per_m_K2_s": {"300 K": 3.9, "600 K": 13, "900 K": 25}, "doping_at_that_power_factor_per_cm3": {"300 K": 6e+20, "600 K": 6e+20, "900 K": 7e+20}, "seebeck_coefficient_at_that_power_factor_microvolt_per_K": {"300 K": -33, "600 K": -59, "900 K": -81}, "with_a_coefficient_of_at_least_100_microvolt_per_K": {"highest_power_factor_over_relaxation_time_1e10_W_per_m_K2_s": {"300 K": 3.1, "600 K": 8.6, "900 K": 21}, "doping_at_that_power_factor_per_cm3": {"300 K": 2e+19, "600 K": 7e+19, "900 K": 3e+20}, "seebeck_coefficient_at_that_power_factor_microvolt_per_K": {"300 K": -137, "600 K": -127, "900 K": -101}}, "gap_of_these_bands_eV": 0.88}, "ground_state": {"method": "r²SCAN+rVV10", "program": "dft", "energy_above_hull_meV_per_atom": 42, "magnetic_order": "none"}, "notes_on_the_results": {"notes": ["The undoped crystal's own electrons and holes change the coefficient by 10 μV/K or more up to 10¹⁸ per cm³ at 900 K, and the second set's often at heavier doping and lower temperature too. Those values hang on the gap, and on giving electrons and holes the same relaxation time. r²SCAN usually makes a gap too narrow. HSE06 gives these bands a gap of 1.07 eV.", "The bands have a gap of 0.88 eV, against a gap of 0.97 eV without spin–orbit coupling.", "Within 0.3 eV of their bottom, the conduction bands have minima at the zone-boundary point k = (0, 0.5, 0) (one valley). Here k is in the reciprocal axes of the conventional cell. Valleys with a barrier of under 15 meV between them count as one. Where two bands cross, the interpolation can make the crossing look like a valley.", "The sums count the calculated bands' states within 1.2 eV of the band edges, with BoltzTraP2's limit on the Fermi function's argument (fd._FD_XMAX) set to 60. For the second set, our script finds the mean squared velocity at each energy in bins of 0.005 meV, on up to eight randomly shifted k-meshes.", "BoltzTraP2 interpolated the bands from 1,125 k-points that symmetry leaves distinct, and misses further points near the edges by about 1 meV. The crystal's lattice planes lie up to 11.5 Å apart, so each k-point near a band edge was put on a line of 16 across the zone, at right angles to those planes. As a check, the sums were repeated with lines of half as many, and with a Fourier series that is smoother from one line to the next, each time with other random shifts. That changes the given tables of Seebeck coefficients and conductivities by 1% or less, with a coefficient's size taken as at least 86 μV/K and at most 500.", "The undoped values hang on the gap, and the coefficient above all on the assumption that electrons and holes have the same relaxation time. At 600 K they hold only for a perfect crystal, since a real one's defects can outnumber so few carriers. At 300 K so few carriers cross the gap that they aren't given.", "A null Seebeck coefficient at one doping is where the Fermi level would lie over 0.5 eV beyond the gap, which wasn't calculated.", "The highest power factor is sought among the dopings of 10¹⁷ to 10²¹ per cm³ that give the coefficient the carriers' own sign, and leave the Fermi level within 0.5 eV of the gap. At 300, 600 and 900 K it is still rising at one of those limits. At 300, 600 and 900 K its coefficient is under 100 μV/K in size, so the carriers' own conduction of heat would leave a poor thermoelectric.", "The remaining notes are on the crystal's structure and ground state.", "At its size, the gap in r²SCAN+rVV10 is typically 20 to 40% too narrow, by our tests, and can be under half the real one."]}, "run_times": {"this_property": ["r²SCAN single point, 2 runs (8 atoms): 10 s (50 k-points) and 25 s (196 k-points) on 4 vCPUs (Intel Xeon 6975P-C).", "r²SCAN single point with band energies, 5 runs (8 atoms, 50 k-points): from 5 s (bands at 6 k-points) to 40 s (bands at 86 k-points) on 4 vCPUs, summing to 71 s.", "r²SCAN+SOC single point with band energies, 4 runs (8 atoms, 50 k-points): from 11 s (bands at 33 k-points) to 35 s (bands at 146 k-points) on 16 vCPUs, summing to 1.8 min.", "r²SCAN+SOC single point with band energies, 4 runs (8 atoms, 50 k-points): from 3.0 min to 8.4 min (both of those: bands at 202 k-points) on 4 vCPUs (Intel Xeon), summing to 22 min.", "BoltzTraP2, band interpolation and Boltzmann transport, 3 runs (8 atoms, 12 bands): from 31 s to 46 s (both of those: 1,125 irreducible k-points) on 4 vCPUs (AMD EPYC), summing to 1.8 min.", "BoltzTraP2, band interpolation and search for valleys (8 atoms, 12 bands, 322 irreducible k-points): 11 s on 4 vCPUs (AMD EPYC).", "Together these used 2.2 vCPU-hours."]}}